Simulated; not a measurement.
{"formula": "Sc2CuGe2", "space_group": "C2/m", "property": "orbital make-up of the electronic states", "method": {"name": "r²SCAN, with Löwdin's projections of the states", "program": "our DFT code", "known_error": "In our tests on 61 crystals, our DFT code and VASP agreed within 0.05 eV on a centre and 1 point on a share nine times in ten, but another choice of orbitals often changes a share by 10 to 60% of itself, and typically moves a centre by 0.1 eV, or by 0.3 for an early metal's d and 0.7 for a metal's p."}, "notes": ["Our DFT code projects the states on free atoms' orbitals, made orthogonal by Löwdin's method, and our own script averages over energy, so counts and shares are approximate.", "A shell's centre is the mean energy of the middle 80% of its filled states, over all its element's atoms, and its marks are the means around their 10% and 90% points. Its count includes its share of the bonds, so a formally empty shell has one too.", "Energies are from the Fermi level, and states are counted down to −12 eV, or −17 for Sc 3d, Ge 4s and Ge 4p. A shell may have gaps between its marks, so its centre is a mean and needn't be a level. Weight in a distant band can pull a mark far out, and the centre too.", "Densities of states are of both spins, and are converged to about 5%, except beside narrow peaks and in dips. Those at the Fermi level are averaged over about 0.1 eV, so beside a steep edge they take in its tail.", "The rest of the states lies in shells that aren't named, such as most elements' outer s, or in no orbital, as between the atoms. Most metals' empty p shells aren't projected on, so their neighbours' counts and shares take in part of that weight.", "The d shell of Sc is wide enough to take in part of the neighbours' states, so its weight in the filled states and at the Fermi level can be too high."], "caution": "The crystal's structure or ground state is in some doubt; see the notes after the results.", "structure": {"cell": {"a": 10.052, "b": 4.05, "c": 9.656, "beta": 117.77}, "sites": [["Sc", "4i", 0.0029, 0, 0.3258], ["Sc", "4i", 0.1841, 0, 0.1009], ["Cu", "4i", 0.2828, 0, 0.647], ["Ge", "4i", 0.3564, 0, 0.4273], ["Ge", "4i", 0.4714, 0, 0.1165]], "relaxed_in": "r²SCAN", "starting_structure": "a calculated one from the Alexandria database"}, "values": {"filled_shells": {"Sc 3d": {"electrons_per_atom": 1.9, "centre_eV": -1.96, "lower_mark_eV": -6.3, "upper_mark_eV": -0.2}, "Cu 3d": {"electrons_per_atom": 9.7, "centre_eV": -3.84, "lower_mark_eV": -4.7, "upper_mark_eV": -2.7}, "Ge 4s": {"electrons_per_atom": 1.4, "centre_eV": -9.22, "lower_mark_eV": -11.0, "upper_mark_eV": -4.9}, "Ge 4p": {"electrons_per_atom": 3.3, "centre_eV": -3.25, "lower_mark_eV": -6.3, "upper_mark_eV": -1.2}}, "states_at_the_fermi_level_per_eV_per_atom": 0.47, "mean_states_per_eV_per_atom_in_ranges_from_the_fermi_level": {"−1.5 to 0 eV": 0.41, "−0.3 to 0 eV": 0.5, "0 to 0.3 eV": 0.52, "0 to 1.5 eV": 0.49}, "shares_at_the_fermi_level_percent": {"Sc 3d": 69, "Ge 4p": 16, "Cu 3d": 4, "Ge 4s": 1, "the rest": 10}, "states_at_the_fermi_level_per_eV_per_atom_of_its_element": {"Sc 3d": 0.81, "Cu 3d": 0.096, "Ge 4s": 0.017, "Ge 4p": 0.18}}, "ground_state": {"method": "r²SCAN", "program": "our DFT code", "energy_above_hull_meV_per_atom": 49, "magnetic_order": "ferromagnetic", "kind_of_order_is_decided_in_this_method": false}, "notes_on_the_results": {"notes": ["Within 1.5 eV of the Fermi level the density of states, per eV and atom and averaged over about 0.1 eV, is highest (0.58) at +0.65 eV. Within 1.5 eV of the Fermi level it is lowest (0.32) at −0.75 eV.", "The remaining notes are on the crystal's structure and ground state.", "The magnetic order is undecided, since a rougher run with opposed spins, which are slight within the atomic spheres, ended near or below parallel spins and wasn't followed up. DFT often gives a metal weak moments that the real one lacks, so this one's may not be real."]}, "run_times": {"this_property": ["Our DFT code, r²SCAN single point with density of states (10 atoms, 10×10×10 k-mesh, 18×18×18 k-mesh for the density of states, spin-polarised): 4.2 min on 16 vCPUs (AMD EPYC)."]}}